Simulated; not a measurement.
{"material": "amorphous SiO₂/largely crystalline HfO₂ with an oxide layer of 50% Tm and 50% Y", "family": "dipole layers between amorphous silica and largely crystalline hafnia", "design": {"dopant": "Y", "codopant": "Tm", "share": 50}, "added_cations_1e14_per_cm2": {"Tm": 3.63, "Y": 3.63}, "method": "Learned potentials made this structure. NEP89 quenched the two films, and PET-MAD relaxed them, and then, with every mass set to 25 u, melted the middle of the stack at 5000 K, held it at 3200 K for 4.5 ps, cooled it to 1400 K in 9 ps and then to 100 K, and relaxed it. r²SCAN in our DFT code at 500 eV (PAW, Γ point, dipole correction) then relaxed it for up to 12 steps, towards 0.12 eV/Å. Atoms tagged 0 stayed where the potentials put them, and those tagged 2 moved as one body. The undoped stacks' and crystalline oxides' values were calculated beforehand in our DFT code, with the same PAW files. A threshold shift is the vacuum step of a blank, which is the same stack with a layer of HfO₂, less this stack's. The learned potential is poor for open 4f shells, so it melted Lu in place of Tm, and only the DFT relaxation tells the two apart. There Tm is trivalent, with its 4f electrons held in the core, so their levels are left out of the gap.", "check_against_measurements": "This method missed its check: for six elements, differences between mean shifts were 0.32 V off, where 0.25 was allowed and predicting no change gives 0.44. That supports a large change's direction, and not its size. The other quantities are unchecked. No measured shift was compared for Tm. Measured with Y alone, in other stacks: −0.14 V for 0.1 nm of its oxide, and −0.22 V for 0.7 nm (Zheng et al., IEEE Transactions on Electron Devices, 2022).", "limits": "There is no silicon channel, gate metal or fixed charge, and the layer was put at the interface by hand. The potentials have no explicit long-range electrostatics. PET-MAD's energies favour large dipoles more than r²SCAN's do, so it probably exaggerates differences between layers. The slab's free faces can set its gap. The melt's height is fixed by an assumed volume for each oxide, which the added thickness mostly repeats.", "note": "This is one small glass. Its step scatters from glass to glass by 0.6 to 1.2 V, depending on the layer, so only the mean of many is a prediction. A state's shares are as our DFT code divides it among the atoms, and another division would give other shares.", "caution": "Some of these results are doubtful; see the notes after them.", "zero_of_the_shifts": "The blank only adds HfO₂ to HfO₂, which should shift nothing, yet its vacuum step lies 0.26 ± 0.05 V from that of the stack with no layer, for an unknown cause. So the zero of these shifts is unsure by about that much, and those from the blank were mostly more negative than the measured ones.", "threshold_shift_of_all_cells_V": {"mean": -0.305, "standard_error": 0.077, "cells": 127, "mean_from_the_stack_with_no_layer": -0.043}, "r2SCAN": {"vacuum_step_hafnia_less_silica_eV": -1.133, "slab_gap_eV": 4.034, "highest_filled_state_shares": {"Si": 0.01, "O": 0.95, "Hf": 0.01, "Y": 0.02, "Tm": 0.01}, "lowest_empty_state_shares": {"Si": 0.0, "O": 0.39, "Hf": 0.61, "Y": 0.0, "Tm": 0.0}, "threshold_shift_V": -0.719, "largest_force_left_eV_per_angstrom": 0.092, "dopants": {"Tm": {"effective_coordination_number": 5.2, "oxygen_bond_angstrom": 2.19, "share_of_its_oxygens_on_Si": 0.35, "share_of_its_oxygens_on_Hf": 0.7}, "Y": {"effective_coordination_number": 4.43, "oxygen_bond_angstrom": 2.209, "share_of_its_oxygens_on_Si": 0.33, "share_of_its_oxygens_on_Hf": 0.67}}, "Si_O_Si_bridges": 43, "oxygens_on_one_Si": 10, "O_O_bonds": 0}, "structure_from_the_learned_potentials": {"cell_angstrom": [10.5, 10.5, 29.0], "elements": "Si Si Si O O O O O Si O O O O O O O O O Si O Si O O O Si O O O O O Si O Si O O Si Si O Si Si Si O O O Si O O O Si O O Si O Si Si O O O O O O O O Si O O O Si Si O Si Si Hf O O Hf Hf O Hf O O O O O O Hf O Hf O Hf Hf O O Hf Hf O O O O Hf O O Hf O O O O Hf Hf Hf O Hf O O O O O Hf O O O O O Hf O Hf Hf O Hf O O O Hf O Hf O O O O O Hf O O O Y O Y Y O Tm O O Tm O Tm Y O O O O O O O Tm", "tags": "10100011001001011011010010101011010110001111011001101101000110010101100012212221222112122222121212221112112111221111212111212122111122222121112111111111111111111111", "positions_angstrom": [[5.168, 9.339, 10.774], [5.356, 6.507, 5.862], [5.521, 1.571, 9.195], [4.18, 5.397, 5.701], [1.628, 4.806, 5.63], [1.114, 8.47, 7.796], [4.856, 2.541, 10.299], [4.644, 4.246, 12.298], [8.049, 5.33, 6.074], [6.78, 2.412, 8.527], [0.414, 1.952, 12.539], [6.089, 2.103, 6.01], [2.906, 4.525, 7.926], [3.004, 2.294, 12.267], [0.042, 10.028, 5.998], [9.038, 3.445, 11.709], [6.784, 5.758, 11.513], [6.75, 5.894, 5.269], [3.259, 5.534, 9.18], [0.08, 9.82, 15.29], [1.043, 8.726, 6.204], [5.547, 8.114, 9.752], [2.514, 9.02, 5.645], [9.442, 9.755, 8.33], [0.434, 1.832, 9.478], [4.476, 9.098, 7.548], [3.515, 9.257, 10.78], [7.927, 3.803, 6.582], [1.885, 10.241, 12.447], [8.487, 1.21, 6.779], [9.873, 4.306, 10.62], [1.731, 1.272, 10.28], [0.017, 8.71, 8.954], [10.45, 5.57, 11.52], [3.513, 2.834, 5.988], [1.778, 1.294, 11.918], [9.389, 1.829, 11.848], [0.571, 7.324, 5.544], [4.574, 1.642, 6.362], [4.758, 7.742, 8.382], [4.577, 2.682, 11.856], [9.628, 1.302, 10.312], [5.744, 0.182, 9.999], [5.768, 9.322, 12.278], [0.358, 5.767, 5.983], [0.443, 3.438, 9.773], [0.843, 9.174, 10.259], [5.62, 6.753, 7.445], [9.351, 6.058, 8.508], [2.166, 5.485, 10.371], [8.87, 4.947, 9.552], [4.083, 9.208, 5.968], [4.674, 5.346, 9.949], [1.594, 5.906, 11.831], [9.804, 0.37, 7.202], [9.682, 7.388, 9.357], [4.896, 7.964, 5.243], [0.142, 5.61, 7.604], [4.504, 1.344, 7.966], [7.902, 9.664, 15.079], [4.409, 6.755, 12.358], [0.369, 1.413, 7.906], [4.37, 0.25, 5.544], [5.203, 5.643, 11.502], [9.456, 5.36, 5.247], [1.763, 7.526, 12.042], [3.315, 7.041, 8.549], [2.026, 8.984, 11.358], [9.324, 8.859, 14.962], [8.207, 6.273, 7.394], [3.06, 4.377, 6.302], [7.349, 2.369, 6.991], [7.699, 6.066, 15.805], [9.879, 5.014, 23.701], [6.383, 7.821, 23.756], [7.948, 10.177, 19.615], [1.133, 8.972, 23.325], [9.881, 10.264, 23.702], [8.13, 3.722, 23.33], [10.056, 3.623, 19.488], [1.131, 7.502, 21.935], [1.13, 4.978, 21.743], [2.88, 5.015, 23.696], [9.896, 0.662, 19.895], [5.061, 0.816, 17.617], [2.881, 1.139, 22.226], [2.91, 1.13, 20.131], [8.133, 8.971, 23.329], [6.378, 2.572, 23.757], [6.38, 1.135, 22.232], [1.13, 3.722, 23.324], [8.129, 2.251, 21.943], [2.547, 3.92, 18.766], [2.882, 6.388, 22.226], [8.259, 4.661, 19.545], [4.639, 10.228, 21.744], [8.137, 0.282, 17.756], [2.882, 7.825, 23.752], [4.636, 4.979, 21.745], [4.631, 3.722, 23.327], [1.075, 6.252, 18.026], [5.177, 3.356, 18.856], [1.372, 10.462, 19.476], [8.132, 7.501, 21.94], [3.183, 9.272, 19.196], [2.143, 4.59, 15.64], [8.13, 4.975, 21.746], [2.705, 7.627, 18.096], [9.846, 7.388, 18.163], [2.213, 3.039, 16.935], [4.634, 7.503, 21.938], [9.879, 1.136, 22.229], [9.127, 5.21, 14.571], [7.758, 3.191, 18.304], [8.247, 5.945, 17.948], [6.394, 5.75, 20.048], [8.13, 10.226, 21.747], [5.992, 2.837, 17.037], [6.38, 5.012, 23.704], [0.765, 8.777, 18.546], [2.848, 8.447, 16.371], [0.163, 3.191, 16.556], [1.129, 10.228, 21.742], [6.449, 10.04, 16.597], [9.884, 7.824, 23.752], [4.668, 0.26, 19.457], [4.635, 8.972, 23.327], [1.129, 2.251, 21.935], [1.073, 4.983, 19.636], [8.422, 8.302, 19.227], [6.443, 0.982, 20.181], [9.84, 6.162, 20.043], [6.382, 6.386, 22.23], [4.632, 2.253, 21.937], [9.88, 6.387, 22.228], [6.382, 10.262, 23.705], [2.882, 10.265, 23.695], [6.494, 4.587, 16.189], [2.879, 2.574, 23.75], [6.074, 9.317, 18.893], [4.428, 4.945, 19.575], [4.145, 3.054, 16.228], [9.881, 2.574, 23.754], [8.381, 1.023, 12.692], [8.474, 6.351, 12.701], [1.859, 4.927, 13.075], [9.553, 2.002, 17.931], [2.001, 10.391, 15.717], [2.114, 2.039, 14.965], [3.477, 3.623, 14.284], [9.377, 8.092, 13.552], [9.303, 7.683, 16.215], [6.444, 7.309, 18.522], [6.508, 7.827, 16.515], [6.66, 0.502, 13.728], [5.179, 7.936, 14.022], [2.748, 6.17, 20.159], [6.767, 1.471, 15.745], [4.431, 6.488, 18.237], [5.358, 1.952, 13.008], [6.873, 6.701, 14.129], [1.464, 1.036, 17.71], [5.179, 9.874, 15.017], [0.378, 4.0, 14.606]]}, "structure_after_r2SCAN": {"cell_angstrom": [10.5, 10.5, 29.0], "elements": "Si Si Si O O O O O Si O O O O O O O O O Si O Si O O O Si O O O O O Si O Si O O Si Si O Si Si Si O O O Si O O O Si O O Si O Si Si O O O O O O O O Si O O O Si Si O Si Si Hf O O Hf Hf O Hf O O O O O O Hf O Hf O Hf Hf O O Hf Hf O O O O Hf O O Hf O O O O Hf Hf Hf O Hf O O O O O Hf O O O O O Hf O Hf Hf O Hf O O O Hf O Hf O O O O O Hf O O O Y O Y Y O Tm O O Tm O Tm Y O O O O O O O Tm", "tags": "10100011001001011011010010101011010110001111011001101101000110010101100012212221222112122222121212221112112111221111212111212122111122222121112111111111111111111111", "positions_angstrom": [[5.153, 9.33, 10.757], [5.356, 6.507, 5.862], [5.52, 1.569, 9.187], [4.18, 5.397, 5.701], [1.628, 4.806, 5.63], [1.114, 8.47, 7.796], [4.824, 2.556, 10.246], [4.655, 4.237, 12.268], [8.049, 5.33, 6.074], [6.78, 2.412, 8.527], [0.408, 1.942, 12.534], [6.089, 2.103, 6.01], [2.906, 4.525, 7.926], [2.991, 2.308, 12.212], [0.042, 10.028, 5.998], [9.062, 3.42, 11.688], [6.761, 5.721, 11.332], [6.75, 5.894, 5.269], [3.24, 5.536, 9.16], [-0.096, 9.729, 15.213], [1.043, 8.726, 6.204], [5.545, 8.115, 9.739], [2.514, 9.02, 5.645], [9.442, 9.755, 8.33], [0.443, 1.806, 9.479], [4.476, 9.098, 7.548], [3.498, 9.267, 10.765], [7.927, 3.803, 6.582], [1.878, 10.222, 12.466], [8.487, 1.21, 6.779], [9.895, 4.286, 10.597], [1.723, 1.228, 10.289], [0.017, 8.71, 8.954], [10.453, 5.548, 11.498], [3.513, 2.834, 5.988], [1.783, 1.276, 11.926], [9.379, 1.802, 11.825], [0.571, 7.324, 5.544], [4.574, 1.642, 6.362], [4.758, 7.742, 8.382], [4.571, 2.684, 11.802], [9.63, 1.271, 10.299], [5.736, 0.187, 10.005], [5.764, 9.259, 12.238], [0.358, 5.767, 5.983], [0.463, 3.411, 9.765], [0.831, 9.17, 10.264], [5.62, 6.753, 7.445], [9.351, 6.058, 8.508], [2.118, 5.52, 10.315], [8.885, 4.927, 9.538], [4.083, 9.208, 5.968], [4.642, 5.297, 9.902], [1.591, 5.91, 11.793], [9.804, 0.37, 7.202], [9.679, 7.386, 9.357], [4.896, 7.964, 5.243], [0.142, 5.61, 7.604], [4.504, 1.344, 7.966], [7.715, 9.5, 14.936], [4.375, 6.732, 12.256], [0.369, 1.413, 7.906], [4.37, 0.25, 5.544], [5.188, 5.617, 11.433], [9.456, 5.36, 5.247], [1.75, 7.525, 12.046], [3.315, 7.041, 8.549], [2.018, 8.974, 11.353], [9.172, 8.76, 14.834], [8.207, 6.273, 7.394], [3.06, 4.377, 6.302], [7.349, 2.369, 6.991], [7.561, 5.881, 15.549], [9.672, 4.756, 23.456], [6.176, 7.562, 23.511], [7.767, 9.966, 19.377], [0.926, 8.714, 23.08], [9.674, 10.005, 23.457], [7.923, 3.463, 23.085], [9.864, 3.419, 19.199], [0.924, 7.244, 21.69], [0.923, 4.719, 21.498], [2.673, 4.756, 23.452], [9.693, 0.439, 19.661], [4.807, 0.703, 17.402], [2.674, 0.88, 21.982], [2.704, 0.9, 19.897], [7.926, 8.712, 23.085], [6.171, 2.313, 23.512], [6.173, 0.876, 21.987], [0.924, 3.464, 23.08], [7.922, 1.992, 21.698], [2.372, 3.686, 18.567], [2.675, 6.13, 21.982], [8.058, 4.462, 19.301], [4.433, 9.969, 21.499], [7.965, 0.083, 17.536], [2.675, 7.566, 23.507], [4.43, 4.72, 21.5], [4.425, 3.463, 23.082], [0.863, 6.026, 17.782], [5.076, 3.174, 18.715], [1.17, 10.242, 19.232], [7.925, 7.243, 21.696], [2.991, 9.058, 18.93], [1.908, 4.404, 15.481], [7.923, 4.716, 21.502], [2.492, 7.403, 17.851], [9.644, 7.177, 17.963], [2.025, 2.804, 16.712], [4.427, 7.244, 21.694], [9.672, 0.877, 21.984], [9.028, 5.138, 14.353], [7.593, 2.999, 18.052], [8.035, 5.749, 17.698], [6.198, 5.574, 19.808], [7.924, 9.967, 21.502], [5.832, 2.7, 16.858], [6.174, 4.754, 23.459], [0.574, 8.54, 18.333], [2.692, 8.201, 16.121], [-0.026, 2.915, 16.213], [0.923, 9.969, 21.498], [6.229, 9.904, 16.443], [9.677, 7.565, 23.508], [4.456, 0.051, 19.214], [4.428, 8.714, 23.082], [0.922, 1.992, 21.691], [0.882, 4.754, 19.386], [8.19, 8.085, 18.999], [6.242, 0.73, 19.942], [9.634, 5.937, 19.802], [6.176, 6.127, 21.986], [4.425, 1.994, 21.692], [9.674, 6.128, 21.984], [6.175, 10.004, 23.461], [2.676, 10.006, 23.45], [6.352, 4.4, 15.889], [2.672, 2.316, 23.506], [5.87, 9.148, 18.538], [4.217, 4.732, 19.345], [3.986, 3.084, 16.166], [9.675, 2.315, 23.509], [8.375, 1.017, 12.689], [8.419, 6.366, 12.506], [1.878, 4.895, 12.993], [9.378, 1.784, 17.648], [1.906, 10.184, 15.46], [2.181, 1.809, 14.838], [3.412, 3.594, 14.196], [9.306, 8.078, 13.389], [9.113, 7.541, 16.031], [6.229, 7.105, 18.24], [6.24, 7.638, 16.219], [6.59, 0.396, 13.602], [5.084, 7.826, 14.023], [2.53, 5.967, 19.917], [6.62, 1.327, 15.613], [4.215, 6.267, 17.996], [5.345, 1.916, 12.92], [6.798, 6.592, 13.896], [1.272, 0.831, 17.5], [4.97, 9.805, 14.866], [0.209, 3.864, 14.342]]}, "notes_on_the_results": {"known_limit": "Where our DFT code holds a lanthanide's 4f shell in the core, it uses pslibrary's PAW files with an added f projector. That projector was set by agreement with VASP, so a repeat in VASP isn't wholly independent. "}, "run_times": ["melt and quench of 2 cells with the learned potential PET-MAD, 64 runs (164 atoms): 2,358 to 5,002 s each on 4 vCPUs (AMD EPYC, Intel Xeon).", "r²SCAN relaxation in our DFT code, 128 runs (164 atoms): 153 to 1,364 s each on 16 vCPUs (AMD EPYC, Intel Xeon).", "HSE06 single point in our DFT code, 4 runs (164 atoms): 832 to 1,126 s each on 16 vCPUs (AMD EPYC, Intel Xeon)."]}